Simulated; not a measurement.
{"formula": "La2Pd3CuSn4", "space_group": "P-4m2", "property": "Mössbauer parameters", "of": {"nucleus": "119Sn"}, "method": {"name": "r²SCAN", "program": "dft", "known_error": "In our tests its isomer shifts missed 27 measured ones by 0.12 mm/s on average, and its splittings were typically a quarter off, and too large for tin(II)."}, "notes": ["The parameters are for atoms at rest. Velocities are for the γ ray of 23.87 keV. The splitting has the sign of eQVzz, for the excited level's tabulated quadrupole moment Q of −132 mb (Stone, IAEA, INDC(NDS)-0833, 2021). A site's number counts its element's sites in the structure's order.", "The isomer shift is against CaSnO₃ or SnO₂, from the density at the nucleus by a straight line that is fitted to the measured shifts of 27 sites. How well it ranks similar crystals hasn't been tested.", "Spin–orbit coupling is left out, which can move the gradients at and beside Sn. In our tests it moved some heavy elements' by next to nothing, and Bi's in Bi₂Se₃ by over half."], "values": {"sites": {"Sn1": {"isomer_shift_mm_per_s": 1.75, "quadrupole_splitting_mm_per_s": 1.16, "Vzz_1e21_V_per_m2": -14.0, "asymmetry": 0, "Vzz_axis": "along c"}, "Sn2": {"isomer_shift_mm_per_s": 1.77, "quadrupole_splitting_mm_per_s": 1.11, "Vzz_1e21_V_per_m2": -13.3, "asymmetry": 0, "Vzz_axis": "along c"}, "Sn3": {"isomer_shift_mm_per_s": 1.72, "quadrupole_splitting_mm_per_s": -0.26, "Vzz_1e21_V_per_m2": 2.85, "asymmetry": 0.75, "Vzz_axis": "along c (towards a neighbouring Pd)"}}, "mean_isomer_shift_mm_per_s": 1.74}, "structure": {"cell": {"a": 4.553, "c": 10.838}, "sites": [["La", "2g", 0, 0.5, 0.2397], ["Pd", "1a", 0, 0, 0], ["Pd", "2g", 0, 0.5, 0.6319], ["Cu", "1b", 0.5, 0.5, 0], ["Sn", "1c", 0.5, 0.5, 0.5], ["Sn", "1d", 0, 0, 0.5], ["Sn", "2g", 0, 0.5, 0.8745]], "relaxed_in": "r²SCAN", "starting_structure": "a calculated one from the Alexandria database"}, "ground_state": {"method": "r²SCAN", "program": "dft", "energy_above_hull_meV_per_atom": 4, "magnetic_order": "none"}, "notes_on_the_results": {"notes": ["By Löwdin's projections, Sn1's valence shell holds 1.37 s and 2.79 p electrons, of which the p orbital along the axis of Vzz holds 1.08 electrons, and the two across it 0.86 each on average; Sn2's valence shell holds 1.38 s and 2.79 p electrons, of which the p orbital along the axis of Vzz holds 1.08 electrons, and the two across it 0.86 each on average; Sn3's valence shell holds 1.41 s and 3.08 p electrons, of which the p orbital along the axis of Vzz holds 0.98 electrons, and the two across it 1.05 each on average. These counts move charge from anions to cations, so they compare only between sites with like neighbours, and to about 0.03 electron. In our tests such counts followed large changes of a gradient, but not always those of about 10%. In a few test crystals an s electron was worth about +3.6 mm/s of shift, and a p electron −0.4."]}, "run_times": {"this_property": ["r²SCAN single point with electric field gradients (10 atoms, 1,690 k-points): 38 s on 16 vCPUs (AMD EPYC).", "r²SCAN single point with electric field gradients (10 atoms, 784 k-points): 61 s on 4 vCPUs (AMD EPYC).", "r²SCAN single point (10 atoms, 384 k-points): 46 s on 4 vCPUs (AMD EPYC).", "Together these used 17 vCPU-minutes."]}}